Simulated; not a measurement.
{"formula": "Zn3PI3", "space_group": "Pm", "property": "electric field gradients and quadrupole couplings", "method": {"name": "r²SCAN+rVV10", "program": "dft", "known_error": "In our tests on 74 crystals, 83 quadrupole couplings of various elements lay typically 10% from the measured ones, and within 25% four times in five, though small ones can be far off."}, "notes": ["The gradients are for atoms at rest. Vzz is the tensor's principal value of largest size. A coupling is the size of eQVzz/h, for the isotope's tabulated quadrupole moment Q (Stone, IAEA, INDC(NDS)-0833, 2021). A site's number counts its element's sites in the structure's order.", "Spin–orbit coupling is left out, which can move the gradients at and beside I. In our tests it moved some heavy elements' by next to nothing, and Bi's in Bi₂Se₃ by over half.", "The remaining notes are on the crystal's structure and ground state.", "The gap in r²SCAN+rVV10 is typically 20 to 30% too narrow, by our tests.", "With spin–orbit coupling a gap in r²SCAN+rVV10 is usually too narrow, so it needn't be nearer the real one than the gap without."], "structure": {"cell": {"a": 6.858, "b": 4.112, "c": 7.256, "beta": 90.15}, "sites": [["Zn", "1a", 0, 0, 0], ["Zn", "1a", 0.4563, 0, 0.7357], ["Zn", "1b", 0.0295, 0.5, 0.5956], ["P", "1a", 0.1235, 0, 0.7078], ["I", "1a", 0.6235, 0, 0.0592], ["I", "1b", 0.1303, 0.5, 0.2142], ["I", "1b", 0.6257, 0.5, 0.547]], "relaxed_in": "r²SCAN+rVV10", "starting_structure": "a calculated one, made by putting other elements into a structure from the Materials Project or the Crystallography Open Database and relaxing it with the learned potential PET-OMat"}, "values": {"sites": {"Zn1": {"Vzz_1e21_V_per_m2": -7.74, "asymmetry": 0.35, "isotope": "67Zn", "quadrupole_coupling_size_MHz": 22.8, "highest_NQR_line_MHz": 6.7}, "Zn2": {"Vzz_1e21_V_per_m2": -7.87, "asymmetry": 0.35, "isotope": "67Zn", "quadrupole_coupling_size_MHz": 23.2, "highest_NQR_line_MHz": 6.81}, "Zn3": {"Vzz_1e21_V_per_m2": -12.3, "asymmetry": 0.36, "isotope": "67Zn", "quadrupole_coupling_size_MHz": 36.4, "highest_NQR_line_MHz": 10.7}, "P": {"Vzz_1e21_V_per_m2": 0.73, "asymmetry": 0.09}, "I1": {"Vzz_1e21_V_per_m2": -39.7, "asymmetry": 0.68, "Vzz_axis": "along b", "isotope": "127I", "quadrupole_coupling_size_MHz": 661, "highest_NQR_line_MHz": 184}, "I2": {"Vzz_1e21_V_per_m2": -28.8, "asymmetry": 0.18, "Vzz_axis": "at 77° to its shortest bond (to Zn)", "isotope": "127I", "quadrupole_coupling_size_MHz": 478, "highest_NQR_line_MHz": 143}, "I3": {"Vzz_1e21_V_per_m2": -24.5, "asymmetry": 0.21, "Vzz_axis": "at 72° to its shortest bond (to Zn)", "isotope": "127I", "quadrupole_coupling_size_MHz": 408, "highest_NQR_line_MHz": 121}}}, "ground_state": {"method": "r²SCAN+rVV10", "program": "dft", "energy_above_hull_meV_per_atom": 0, "magnetic_order": "none"}, "notes_on_the_results": {"notes": ["By Löwdin's projections, I1's p orbital along the axis of Vzz holds 1.98 electrons, and the two across it 1.78 each on average; I2's p orbital along the axis of Vzz holds 1.94 electrons, and the two across it 1.81 each on average; I3's p orbital along the axis of Vzz holds 1.92 electrons, and the two across it 1.81 each on average. These counts move charge from anions to cations, so they compare only between sites with like neighbours, and to about 0.03 electron. In our tests an imbalance of under 0.2 electron followed the gradient poorly."]}, "run_times": {"this_property": ["r²SCAN+rVV10 single point with electric field gradients (7 atoms, 180 k-points): 39 s on 4 vCPUs (Intel Xeon).", "r²SCAN+rVV10 single point (7 atoms, 180 k-points): 42 s on 4 vCPUs (Intel Xeon).", "Together these used 5.4 vCPU-minutes."]}}